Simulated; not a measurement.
{"formula": "Ag2CrO4", "space_group": "Pnma", "property": "relaxed structure and ground state", "method": {"name": "PBE", "program": "VASP 6.6.1", "in_general": "The crystal is relaxed with density functional theory in VASP, a plane-wave PAW code, using PBE, a GGA functional, with spin. DFT starts from a learned potential's guess (PET-MAD or PET-OMat) where that lies near the starting structure, and from the starting structure too where the guess goes far. A few collinear magnetic orders are tried wherever a moment survives, and the relaxation keeps the starting symmetry unless such an order lowers it. All this is at 0 K, for perfectly ordered crystals, without zero-point energy, spin–orbit coupling, a Hubbard U or long-range dispersion forces. VASP gives the energies, forces and stresses, and our own optimiser moves the atoms and the cell, with the stress corrected for the finite cutoff."}, "values": {"volume_Å3_per_atom": 14.54, "density_g_per_cm3": 5.41, "formation_energy_eV_per_atom": -1.079, "band_gap_eV": 1.35, "least_direct_gap_eV": 1.4, "magnetic_order": "none"}, "structure": {"cell": {"a": 10.287, "b": 7.011, "c": 5.646}, "sites": [["Ag", "4a", 0, 0, 0], ["Ag", "4c", 0.1395, 0.25, 0.5272], ["Cr", "4c", 0.319, 0.25, 0.0439], ["O", "4c", 0.1586, 0.25, 0.1068], ["O", "4c", 0.3442, 0.25, 0.7546], ["O", "8d", 0.1123, 0.5557, 0.6627]], "relaxed_in": "PBE", "starting_structure": "a measured one from the Crystallography Open Database", "before_relaxation": {"space_group": "Pnma", "cell": {"a": 10.063, "b": 7.029, "c": 5.54}, "sites": [["Ag", "4a", 0, 0, 0], ["Ag", "4c", 0.134, 0.25, 0.4967], ["Cr", "4c", 0.3161, 0.25, 0.0161], ["O", "4c", 0.1506, 0.25, 0.0677], ["O", "4c", 0.3502, 0.25, 0.7211], ["O", "8d", 0.1155, 0.5647, 0.6417]]}}, "measured": ["Measured at an unlisted temperature: a = 10.063 Å, b = 7.029 Å and c = 5.540 Å (Hackert and Jacobson, Journal of Solid State Chemistry, 1971; COD 1509782). The relaxed volume is 3.9% larger. In the measured cell, the relaxed fractional coordinates put every atom within 0.24 Å of its measured place."], "notes_on_the_results": {"notes": ["Relaxed Ag₂CrO₄: space group Pnma, 28 atoms in the primitive cell, 14.54 Å³ per atom, 5.41 g/cm³", "Neighbours: Ag1 has 6 O (2 at 2.26, 2 at 2.47 and 2 at 2.78 Å) [AgO₆ octahedron, uneven bonds, angles 87 to 93°]. Ag2 has 4 O (2 at 2.29, 1 at 2.38 and 1 at 2.47 Å) [AgO₄, with angles of 86, 110, 117 and 138°]. Cr has 4 O (1 at 1.65, 2 at 1.67 and 1 at 1.69 Å) [CrO₄ tetrahedron]. O1 has 1 Cr at 1.69 Å and 3 Ag (1 at 2.38 and 2 at 2.47 Å). O2 has 1 Cr at 1.65 Å and 3 Ag (1 at 2.47 and 2 at 2.78 Å). O3 has 1 Cr at 1.67 Å and 2 Ag at 2.26 and 2.29 Å. The shortest Ag–Cr distance is 3.29 Å and Ag–Ag 3.50 Å.", "DFT ends in this structure both from the starting structure and from a learned potential's guess.", "Formation energy: −1.079 eV per atom, from fcc Ag (space group Fm-3m), antiferromagnetic bcc Cr (space group Im-3m) and O₂ molecules.", "Magnetism: no moments survive from a start with parallel spins.", "Band gap (PBE): 1.35 eV, indirect, from Γ to a point near k = (0, 0, 0.4). The least direct gap is 1.40 eV, at a point near k = (0, 0, 0.33). Here k is in the reciprocal axes of the conventional cell."]}, "run_times": {"this_calculation": ["The learned potential PET-OMat, first guess at the structure, which DFT may not use (28 atoms): 11 s on 4 vCPUs (AMD EPYC).", "VASP, PBE single point, 3 runs (28 atoms): from 3.5 min (48 k-points) to 4.3 min (18 k-points, spin-polarised, light settings) on 32 vCPUs, summing to 12 min.", "The learned potential PET-OMat, finite-difference Hessian to precondition DFT's relaxation, 2 runs (28 atoms): 9 to 10 s each on 4 vCPUs (Intel Xeon).", "VASP, PBE relaxation, 2 runs (28 atoms): 5.9 min (18 k-points, 3 steps) and 8.1 min (12 k-points, 5 steps) on 32 vCPUs (AMD EPYC).", "VASP, PBE single point with band energies (28 atoms, 24 k-points, bands at 81 k-points): 11 min on 32 vCPUs (Intel Xeon).", "Together these used 20 vCPU-hours."]}}